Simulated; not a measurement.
{"formula": "IrSbS", "space_group": "Pca2_1", "property": "Seebeck coefficient against doping and temperature", "of": {"carriers": "holes"}, "method": {"name": "Boltzmann equation at a constant relaxation time, on r²SCAN's bands with spin–orbit coupling", "program": "The DFT code and BoltzTraP2 26.3.1", "known_error": "In our only tests with gaps over 1 eV in r²SCAN, on three oxides and TiCoSb, whose gaps reach 2.2 eV, it fell short of all 14 measured coefficients, typically by a third."}, "notes": ["BoltzTraP2 interpolated the bands from 342 k-points that symmetry leaves distinct, and misses further points near the edges by about 2 meV.", "Each mass is that of one parabolic band with as many holes and the same conductivity or Seebeck coefficient.", "The values without an axis are for grains of all orientations side by side.", "While one sign of carrier conducts, the coefficient depends on how the relaxation time changes with energy, and not on its length. The second set of values has scattering in proportion to the density of states, which in doped crystals missed measurements by more, nearly always falling short, and sometimes had the wrong sign.", "Doping only moves the Fermi level in the static crystal's bands, which is crude at 10²¹ per cm³. Phonon drag and polarons are left out, and whether the crystal can be so doped or so heated isn't calculated.", "The remaining notes are on the crystal's structure and ground state.", "The gap in r²SCAN is typically 20 to 30% too narrow, by our tests."], "caution": "Some of these results are doubtful; see the notes after them.", "values": {"net_doping_per_cm3": [1e+18, 1e+19, 1e+20, 1e+21], "seebeck_coefficient_microvolt_per_K": {"300 K": [638, 441, 259, 111], "600 K": [748, 550, 353, 167], "900 K": [762, 593, 396, 201]}, "seebeck_coefficient_with_scattering_by_density_of_states_microvolt_per_K": {"300 K": [512, 316, 141, 45], "600 K": [651, 454, 261, 105], "900 K": [463, 522, 329, 150]}, "seebeck_coefficient_by_axis_microvolt_per_K": {"a": {"300 K": [615, 420, 247, 120], "600 K": [751, 553, 358, 176], "900 K": [763, 600, 402, 208]}, "b": {"300 K": [666, 468, 274, 106], "600 K": [751, 553, 355, 166], "900 K": [763, 594, 396, 201]}, "c": {"300 K": [632, 435, 254, 108], "600 K": [742, 544, 348, 162], "900 K": [761, 588, 390, 196]}}, "conductivity_over_relaxation_time_1e18_per_ohm_m_s": {"300 K": [0.023, 0.23, 2.2, 19], "600 K": [0.017, 0.17, 1.7, 15], "900 K": [0.014, 0.14, 1.4, 12]}, "conductivity_over_relaxation_time_by_axis_1e18_per_ohm_m_s": {"a": {"300 K": [0.021, 0.2, 1.9, 15], "600 K": [0.015, 0.14, 1.4, 13], "900 K": [0.012, 0.12, 1.2, 11]}, "b": {"300 K": [0.022, 0.22, 2.3, 20], "600 K": [0.018, 0.18, 1.8, 16], "900 K": [0.015, 0.14, 1.4, 13]}, "c": {"300 K": [0.027, 0.27, 2.6, 21], "600 K": [0.019, 0.19, 1.9, 16], "900 K": [0.015, 0.15, 1.5, 13]}}, "undoped_seebeck_coefficient_microvolt_per_K": {"900 K": -276}, "undoped_seebeck_coefficient_with_scattering_by_density_of_states_microvolt_per_K": {"900 K": -682}, "undoped_seebeck_coefficient_by_axis_microvolt_per_K": {"a": {"900 K": -343}, "b": {"900 K": -265}, "c": {"900 K": -220}}, "undoped_conductivity_over_relaxation_time_1e18_per_ohm_m_s": {"900 K": 0.0038}, "undoped_conductivity_over_relaxation_time_by_axis_1e18_per_ohm_m_s": {"a": {"900 K": 0.0038}, "b": {"900 K": 0.004}, "c": {"900 K": 0.0038}}, "undoped_carriers_of_each_sign_per_cm3": {"900 K": 8.3e+16}, "fermi_level_below_the_valence_band_top_eV": {"300 K": [-0.11, -0.05, 0.01, 0.1], "600 K": [-0.31, -0.19, -0.07, 0.07], "900 K": [-0.53, -0.35, -0.17, 0.02]}, "conductivity_mass_in_electron_masses": {"300 K": [1.2, 1.2, 1.3, 1.5], "600 K": [1.6, 1.6, 1.7, 1.9], "900 K": [2.1, 2.1, 2.1, 2.3]}, "seebeck_mass_in_electron_masses": {"300 K": [3.1, 3.1, 3.4, 4.1], "600 K": [3.6, 3.6, 3.6, 3.6], "900 K": [3.4, 3.4, 3.4, 3.2]}, "highest_power_factor_over_relaxation_time_1e10_W_per_m_K2_s": {"300 K": 24, "600 K": 42, "900 K": 50}, "doping_at_that_power_factor_per_cm3": {"300 K": 6e+20, "600 K": 9e+20, "900 K": 1e+21}, "seebeck_coefficient_at_that_power_factor_microvolt_per_K": {"300 K": 138, "600 K": 176, "900 K": 201}, "gap_of_these_bands_eV": 1.27}, "structure": {"cell": {"a": 6.079, "b": 6.066, "c": 6.079}, "sites": [["Ir", "4a", 0.0093, 0.2347, 0], ["Sb", "4a", 0.1194, 0.6344, 0.1166], ["S", "4a", 0.118, 0.1266, 0.3795]], "relaxed_in": "r²SCAN", "starting_structure": "a calculated one from the Materials Project"}, "ground_state": {"method": "r²SCAN", "program": "dft", "energy_above_hull_meV_per_atom": 0, "magnetic_order": "none"}, "notes_on_the_results": {"notes": ["The undoped crystal's own electrons and holes change the coefficient by 10 μV/K or more up to 10¹⁸ per cm³ at 900 K, and the second set's often at heavier doping and lower temperature too. Those values hang on the gap, and on giving electrons and holes the same relaxation time. r²SCAN usually makes a gap too narrow. HSE06 gives these bands a gap of 1.79 eV.", "The bands have a gap of 1.27 eV, against a gap of 1.30 eV without spin–orbit coupling.", "Within 0.3 eV of their top, the valence bands have maxima at a point near k = (0.4, 0.43, 0) (2 valleys, in one spin–orbit branch), at a point near k = (0, 0.38, 0.33) (4 valleys, in one spin–orbit branch, 0.03 eV lower), at a point near k = (0, 0.35, 0.35) (4 valleys, in one spin–orbit branch, 0.07 eV lower), at a point near k = (0.37, 0.02, 0.42) (4 valleys, in one spin–orbit branch, 0.07 eV lower) and further off at other points. Here k is in the reciprocal axes of the conventional cell. Valleys with a barrier of under 15 meV between them count as one. Where the coupling parts the spins, a valley that is named for a point may lie beside it.", "The undoped values hang on the gap, and the coefficient above all on the assumption that electrons and holes have the same relaxation time. At 900 K they hold only for a perfect crystal, since a real one's defects can outnumber so few carriers. At 300 and 600 K the gap is too wide for the sums to give them.", "The highest power factor is sought among the dopings of 10¹⁷ to 10²¹ per cm³ that give the coefficient the carriers' own sign, and leave the Fermi level within 0.5 eV of the gap. At 900 K it is still rising at one of those limits."]}, "run_times": {"this_property": ["r²SCAN+SOC single point with band energies, 3 runs (12 atoms, 54 k-points): from 29 s (bands at 45 k-points) to 81 s (bands at 211 k-points) on 16 vCPUs (AMD EPYC), summing to 3.0 min.", "BoltzTraP2, band interpolation and Boltzmann transport (12 atoms, 24 bands, 342 irreducible k-points): 10 s on 4 vCPUs (Intel Xeon).", "BoltzTraP2, band interpolation and search for valleys (12 atoms, 24 bands, 342 irreducible k-points): 5 s on 4 vCPUs (AMD EPYC).", "Together these used 49 vCPU-minutes."]}}